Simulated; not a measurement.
{"title": "The residual resistivity of NbSi2 (C40) with Nb on sites of Si, 3.2 for each 100 of all its sites, which is 5% of its Si sites", "composition, at.%": {"Nb": 36.5, "Si": 63.5}, "the perfect crystal": "NbSi2 (C40), P6_222 (180)", "series": ["The residual resistivity of NbSi2 (C40) with Nb on sites of Si", "The residual resistivity of NbSi2 (C40) with defects, about 3 for each 100 of all the crystal's sites", "The residual resistivity of silicides with the other element on sites of Si, about 3 for each 100 of all the crystal's sites"], "method": "The Kubo–Greenwood formula, summed by our own script on the levels and velocities of plane-wave PAW DFT in VASP 6.6.1, in r²SCAN, PBEsol and LDA, all on structures that PBEsol relaxed at 400 eV on 2×2×2 k-points. Each method has one self-consistent run on each cell, on 8 other inequivalent k-points, at 400 eV, with a Gaussian smearing of 0.1 eV and the PBE PAW datasets Si and Nb_pv. The runs have no spin, and no moments were tried. A periodic cell conducts perfectly by itself, so each one's conductivity, as a mean over directions, was summed with an added scattering rate η of 0.1 to 0.5 eV (a Lorentzian's half width), and fitted to 1/(ρ + aη) + cη. The result is the cells' mean ρ, and the extrapolation is our own. The atoms are at rest, so it leaves out phonons, as well as grain boundaries, surfaces, spin–orbit coupling and localisation beyond the cell.", "structures found by": "Three supercells of different shapes each had 63 Nb and 126 Si sites. In each, 6 random Si atoms were replaced by Nb. Each cell was shaken and relaxed on the learned potential PET-MAD, and PBEsol then relaxed its atoms and its cell. The disorder is frozen in, and wasn't annealed. We didn't calculate whether the crystal would hold so much, or would hold it in this form, so a real film may instead have other defects, clusters or a second phase.", "our tests": "We compared about 680 of our results with about 3 defects for each 100 sites, in PBEsol, with the dilute limit by another method and program, which they needn't match exactly. In hosts with ample carriers, about 530 defects with no spin gave a median of 0.99 times that limit, with four fifths between 0.78 and 1.22 times, and all between 0.3 and 2.5. Another 70 weak scatterers, whose limit is under 5 µΩ·cm, gave 0.8 to 2.3 times, and 34 that were run with spin 0.2 to 1.9. In semimetals and other hosts with few carriers, 46 gave 0.1 to 3.3 times. That leaves out the cases that we call unresolved and ten whose guests lay in another place, and no larger amount was compared. The functionals share these errors, so their spread is no bound on them.", "lab check": "This method narrowly passed its lab check on crystals. r²SCAN (or PBEsol, for three with moments) was off by a factor of 1.32 on average, where our limit for passing is 1.35, against the measured residual resistivities of 21 crystals with 2 to 26% of vacancies or solutes. It gave 0.6 to 1.3 times the measured value, but 3.5 times for one nitride whose perfect crystal is unstable. It put in the right order all ten pairs that differ only in amount, and whose measured values differ by over 20%. None had interstitials or exchanged atoms, and none was of NiAl, TiN, Ru, Mo, Rh or Ir.", "results": {"r²SCAN": {"the residual resistivity, in µΩ·cm": 124, "the same from each cell alone, µΩ·cm": [130, 114, 128], "the same from η of 0.2 to 0.6 eV, µΩ·cm": 135, "the same for the perfect crystal, which should give zero, µΩ·cm": 6.4, "states at the Fermi level, per eV and atom": 0.38, "the perfect crystal's states there": 0.37}, "PBEsol": {"the residual resistivity, in µΩ·cm": 127, "the same from each cell alone, µΩ·cm": [135, 118, 129], "the same from η of 0.2 to 0.6 eV, µΩ·cm": 137, "the same for the perfect crystal, which should give zero, µΩ·cm": 7.4, "states at the Fermi level, per eV and atom": 0.41, "the perfect crystal's states there": 0.4}, "LDA": {"the residual resistivity, in µΩ·cm": 128, "the same from each cell alone, µΩ·cm": [136, 119, 129], "the same from η of 0.2 to 0.6 eV, µΩ·cm": 138, "the same for the perfect crystal, which should give zero, µΩ·cm": 7.4, "states at the Fermi level, per eV and atom": 0.41, "the perfect crystal's states there": 0.4}}, "the methods' range, as % of their mean": 3, "the resistivity over the number of defects for each 100 of all the sites, µΩ·cm": {"r²SCAN": 39, "PBEsol": 40, "LDA": 40}, "each element's rough share of the states at the Fermi level within the atoms' spheres, in r²SCAN, %": {"Nb": 86, "Si": 14}, "the relaxed cells, in PBEsol": {"density, g/cm³": 5.85, "the perfect crystal's density, g/cm³": 5.71, "swelling over the perfect crystal with as many sites, % by volume (unsure by 0.5 points or more)": 1.7, "the largest principal strain of any cell against the perfect crystal, at equal volumes, % (unsure by up to 2 points)": 0.7, "rms move of the atoms from their sites, Å": 0.06, "shortest and typical distance from an atom of the first element to the nearest of the second, Å": {"Nb–Nb": [2.7, 3.16], "Nb–Si": [2.55, 2.61], "Si–Si": [2.48, 2.57]}}, "the first cell": {"vectors, Å": [[-11.969, 4.142, 0.0], [2.395, 4.145, -13.316], [-7.185, -12.438, -6.659]], "atoms, Å": [["Si", -9.57, -1.33, -16.67], ["Si", -13.19, -0.64, -14.42], ["Si", -13.11, -4.83, -5.58], ["Si", -11.98, -2.81, -16.69], ["Si", -8.33, -3.52, -14.5], ["Si", -13.21, -7.63, -5.57], ["Si", -7.19, -5.51, -10.01], ["Si", -10.85, -4.82, -7.74], ["Si", -8.31, -4.8, -12.21], ["Si", -9.59, -6.99, -10.0], ["Si", -5.93, -7.65, -7.81], ["Si", -8.44, -7.64, -12.22], ["Si", -4.78, -1.33, -16.69], ["Si", -8.43, -0.63, -14.49], ["Si", -8.35, -4.79, -5.58], ["Si", -7.18, -2.83, -16.67], ["Si", -3.56, -3.51, -14.44], ["Si", -8.44, -7.62, -5.59], ["Si", -13.22, -0.69, -7.82], ["Si", -10.76, -0.65, -12.28], ["Si", -11.98, -2.83, -9.97], ["Si", -8.41, -3.42, -7.75], ["Si", -10.8, -3.44, -12.21], ["Si", -9.57, -1.32, -3.29], ["Si", -10.83, 3.51, -14.38], ["Si", -10.74, -0.65, -5.48], ["Si", -11.96, -2.81, -3.32], ["Si", -5.93, 0.65, -14.42], ["Si", -10.82, -3.5, -5.51], ["Si", -14.37, -1.34, -10.0], ["Si", -6.06, -4.74, -7.85], ["Si", -3.52, -4.8, -12.21], ["Si", -4.8, -6.97, -10.01], ["Si", -13.14, -3.51, -7.79], ["Si", -15.62, -3.51, -12.18], ["Si", -14.34, -1.31, -3.31], ["Si", -3.63, -0.72, -14.43], ["Si", -3.62, -4.89, -5.55], ["Si", -10.71, 0.67, -14.42], ["Si", -15.6, -3.53, -5.59], ["Si", -4.78, -1.32, -9.95], ["Si", -8.37, -0.74, -7.76], ["Si", -5.95, -0.71, -12.2], ["Si", -3.51, -3.48, -7.73], ["Si", -6.01, -3.51, -12.27], ["Si", -4.79, -1.3, -3.28], ["Si", -6.02, 3.48, -14.4], ["Si", -5.93, -0.64, -5.49], ["Si", -7.2, -2.81, -3.3], ["Si", -1.13, 0.67, -14.38], ["Si", -6.07, -3.48, -5.52], ["Si", -7.16, 2.84, -10.02], ["Si", -10.77, 3.48, -7.78], ["Si", -8.32, 3.49, -12.21], ["Si", -9.6, 1.33, -10.03], ["Si", -5.9, 0.67, -7.72], ["Si", -8.44, 0.65, -12.2], ["Si", -7.17, 2.8, -3.27], ["Si", -10.83, 3.48, -1.06], ["Si", -9.55, 1.37, -3.3], ["Si", -5.94, 0.66, -1.08], ["Si", -8.42, 0.67, -5.57], ["Si", -11.95, 2.83, -10.02], ["Si", -3.61, -0.65, -7.75], ["Si", -1.15, -0.65, -12.16], ["Si", -2.4, -2.83, -10.0], ["Si", -10.77, 0.62, -7.8], ["Si", -13.25, 0.64, -12.21], ["Si", -11.99, 2.78, -3.3], ["Si", -3.63, -0.66, -1.08], ["Si", -1.17, -0.7, -5.56], ["Si", -2.4, -2.78, -3.25], ["Si", -8.31, 4.82, -14.37], ["Si", -2.39, 2.82, -9.98], ["Si", -6.06, 3.48, -7.74], ["Si", -3.54, 3.47, -12.19], ["Si", -4.76, 1.33, -9.98], ["Si", -1.13, 0.67, -7.77], ["Si", -3.63, 0.65, -12.2], ["Si", -9.58, -9.62, -9.98], ["Si", -13.21, -8.96, -7.77], ["Si", -10.72, -8.95, -12.2], ["Si", -4.78, 1.33, -3.29], ["Si", -1.15, 0.66, -1.09], ["Si", -3.63, 0.68, -5.53], ["Si", -11.95, -5.48, -16.65], ["Si", -15.63, -4.81, -14.43], ["Si", -13.1, -4.81, -18.87], ["Si", -7.17, 5.46, -9.98], ["Si", -10.72, -7.63, -14.43], ["Si", -6.02, 4.8, -12.19], ["Si", -11.98, -5.48, -10.0], ["Si", -15.64, -4.8, -7.81], ["Si", -13.12, -4.8, -12.23], ["Si", -14.38, -7.0, -10.02], ["Si", -10.73, -7.62, -7.77], ["Si", -13.19, -7.61, -12.21], ["Si", -9.59, 6.96, -9.98], ["Si", -8.43, -8.96, -14.42], ["Si", 1.25, 3.49, -12.19], ["Si", 0.01, 1.33, -9.99], ["Si", -8.33, 4.82, -7.82], ["Si", -10.81, 4.82, -12.18], ["Si", -16.77, -5.49, -10.0], ["Si", -8.43, -8.96, -7.78], ["Si", -5.95, -8.97, -12.2], ["Si", -7.19, -11.12, -9.98], ["Si", -15.49, -7.66, -7.78], ["Si", -10.81, 4.79, -5.53], ["Si", -6.05, -4.83, -14.43], ["Si", -5.96, -8.92, -5.58], ["Si", -4.79, -6.96, -16.63], ["Si", -13.14, -3.43, -14.44], ["Si", -15.58, -3.43, -18.85], ["Si", -7.19, -5.48, -16.66], ["Si", -10.82, -4.81, -14.43], ["Si", -8.34, -4.81, -18.87], ["Si", -9.58, -6.97, -16.64], ["Si", -5.95, -7.64, -14.42], ["Si", -1.24, 4.81, -12.19], ["Nb", -15.53, -6.24, -5.66], ["Nb", -10.75, -2.09, -14.46], ["Nb", -9.6, -4.15, -16.67], ["Nb", -10.78, -6.22, -12.22], ["Nb", -8.38, -6.23, -7.79], ["Nb", -7.19, -8.29, -10.0], ["Nb", -10.77, -6.23, -5.55], ["Nb", -6.0, -2.07, -14.45], ["Nb", -4.86, -4.15, -16.67], ["Nb", -13.18, -2.09, -12.21], ["Nb", -10.82, -2.1, -7.66], ["Nb", -9.63, -4.24, -9.97], ["Nb", -9.6, -1.47, -10.02], ["Nb", -13.16, -2.12, -5.59], ["Nb", -8.37, 2.07, -14.41], ["Nb", -9.55, -4.15, -3.34], ["Nb", -5.99, -6.24, -12.22], ["Nb", -3.62, -6.22, -7.81], ["Nb", -14.36, -4.17, -10.0], ["Nb", -6.04, -6.19, -5.69], ["Nb", -13.13, 2.1, -14.32], ["Nb", -11.9, 0.01, -16.66], ["Nb", -2.37, -2.64, -16.67], ["Nb", -8.38, -2.08, -12.38], ["Nb", -5.92, -2.05, -7.65], ["Nb", -4.76, -4.16, -10.03], ["Nb", -7.16, -2.69, -10.0], ["Nb", -8.4, -2.05, -5.5], ["Nb", -3.59, 2.07, -14.41], ["Nb", -4.79, -4.06, -3.31], ["Nb", -10.77, 2.08, -12.22], ["Nb", -8.36, 2.02, -7.88], ["Nb", -7.13, 0.1, -9.97], ["Nb", -10.8, 2.05, -5.55], ["Nb", -8.37, 2.06, -1.07], ["Nb", -7.18, 0.0, -3.3], ["Nb", -8.43, 3.41, -5.55], ["Nb", -3.59, -2.07, -12.2], ["Nb", -1.18, -2.04, -7.87], ["Nb", -11.99, 0.0, -10.05], ["Nb", -3.62, -2.05, -5.49], ["Nb", -10.76, 6.22, -14.38], ["Nb", -11.94, -0.02, -3.2], ["Nb", -13.19, 0.67, -5.53], ["Nb", -5.97, 2.06, -12.21], ["Nb", -3.57, 2.08, -7.76], ["Nb", -2.4, 0.01, -9.98], ["Nb", -5.96, 2.07, -5.5], ["Nb", -10.78, -10.37, -7.76], ["Nb", -2.4, 0.02, -3.31], ["Nb", -8.37, 6.23, -12.17], ["Nb", -13.16, -6.21, -14.44], ["Nb", -4.78, 4.15, -9.98], ["Nb", -15.56, -6.21, -12.24], ["Nb", -13.18, -6.23, -7.79], ["Nb", -11.96, -8.3, -9.98], ["Nb", -1.2, 2.08, -12.18], ["Nb", 1.19, 2.08, -7.77], ["Nb", -9.57, 4.14, -10.01], ["Nb", -1.19, 2.05, -5.54], ["Nb", -17.96, -6.23, -7.78], ["Nb", -9.62, 4.16, -3.23], ["Nb", -6.0, -6.22, -18.87], ["Nb", -3.63, -6.25, -14.32], ["Nb", -14.36, -4.22, -16.65], ["Nb", -14.37, -1.45, -16.65], ["Nb", -10.76, -6.22, -18.86], ["Nb", -8.39, -6.23, -14.44], ["Nb", -7.18, -8.29, -16.64]]}, "run_times": ["relaxations with the learned potential PET-MAD, and not DFT, 4 runs (189 atoms): 22 to 28 s each on 4 vCPUs (Intel Xeon).", "PBEsol relaxation, in VASP, 4 runs (189 atoms): 319 to 1,654 s each on 32 vCPUs (AMD EPYC, Intel Xeon).", "r²SCAN single point with optical matrix elements, in VASP, 6 runs (189 atoms): 1,211 to 3,415 s each on 32 vCPUs (AMD EPYC, Intel Xeon).", "PBEsol single point with optical matrix elements, in VASP, 6 runs (189 atoms): 971 to 2,239 s each on 32 vCPUs (AMD EPYC, Intel Xeon).", "LDA single point with optical matrix elements, in VASP, 6 runs (189 atoms): 868 to 2,834 s each on 32 vCPUs (AMD EPYC, Intel Xeon)."]}